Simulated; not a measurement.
{"series": "one dangling bond's passivants (at H191, a dangling bond on O, backed by three Hf) in a stack of amorphous HfO₂ on monolayer WS₂, by the passivant", "what_changes": "the passivant", "about": "These values are gathered from the members' own records, and the series may have further members that aren't given here. A pair of members is compared in the methods that have both. The methods disagree on it if two put it in opposite orders, each by more than any stated margin, and it's otherwise too close to tell if one is within that margin. Signs are counted likewise. A percentage is null where the mean size is within the margin. Agreement between methods doesn't show that they're right.", "quantities": [{"quantity": "the energy that passivation takes up, in eV, with atoms exchanged with their elements and the Fermi level at mid-gap in monolayer WS₂", "methods_and_checks": ["Plane-wave PAW DFT, with waves that fade out about a cutoff of 510 eV and end at 561, the one k-point (¼, ¼, ¼) and 0.01 eV of Gaussian smearing. The meta-GGA r²SCAN and the screened hybrid HSE06 each relaxed all the atoms, at a fixed lattice. In this stack r²SCAN has rVV10 and HSE06 has D3(BJ), and the others have no dispersion. In the model that corrects for periodic images, the sheet has its bulk crystal's permittivities over one layer's spacing, and a further 0.6 Å of vacuum, with smoothed edges, parts it from the insulator on each side. That width was fitted to the far atoms' potentials in 58 charged states of such stacks with glasses, and in five with h-BN. The learned potential PET-MAD proposed the forms. Each defect is in its lowest held charge, and a group such as OH is whole unless a note says otherwise. A layer's band edges are calculated apart, in the same functional on a k-mesh, and lined up by the potential at its inner atoms. They are the bulk material's, and lack a thin layer's confinement, though a monolayer's are those of the lone sheet. A crystal's have r²SCAN's shift from spin–orbit coupling, which nothing else has, and a glass's lie in the tails of its bands. Against 10 measured activation energies of H₂'s reaction with dangling bonds and of the H's loss, with zero-point terms, HSE06 was 0.35 eV off on average (16% of their size). That missed our marks, but beat predicting no change between like cases. The others' mean misses were: HISS 0.36 eV (17%), r²SCAN 0.39 eV (18%). At the Si and Ge of a channel, its barriers counted from H₂ in the gas were on average 0.33 eV too low (21%), and its energies to free an H atom 0.48 eV too high (18%). Some of the measured barriers count from H₂ dissolved in the oxide, which could move that first error by 0.1 eV (6%) either way. Those are all in Si, SiGe, SiC or SiO₂, and no other material's, passivant's or step's energy was checked. r²SCAN's anharmonic X–H stretches were on average 2.6% from 12 measured ones, some of them on free surfaces. That failed our check, as it did no better between like cases than predicting no change. Against 10 measured levels of dangling bonds at Si and SiC under SiO₂, HSE06 was 0.58 eV off on average (28% of the gap). That failed our check, as it did no better between like cases than predicting no change. On Si its +1/0 levels were on average 0.31 eV too low (28%), and its 0/−1 levels 0.13 eV too high (12%). On SiC those of a C adatom over a second-layer C, which may not be the measured centre, were 2.01 eV too high (62%). Against 46 measured levels of main-group defects in bulk crystals, placed in the middle of such stacks' channels, HSE06 gave a value for 43, and was 0.13 eV off on average (7% of the gap). That missed our marks, but beat predicting no change between like cases. Against 24 measured levels of transition metals placed likewise, HSE06 was 0.18 eV off on average (13% of the gap). That passed our check. Against 9 measured levels in insulators, which are less surely assigned, HSE06 gave a value for 7, and was 0.54 eV off on average (8% of the insulator's calculated gap), mostly too low. That missed our marks, but beat predicting no change between like cases. Against 36 measured valence offsets at insulators, HSE06 was 0.73 eV off on average (36% of their size), mostly too low. That missed our marks, but beat predicting no change between like cases. HSE06's isotropic hyperfine couplings were a median of 22% from 9 measured ones. That missed our marks, but beat predicting no change between like cases."], "members": [{"member": "Cl in place of the O", "note": "At mid-gap HSE06 has the charge −1 when bare, and 0 with the passivant.", "HSE06": -0.31, "HISS": 0.05, "r²SCAN": 0.04}, {"member": "F in place of the O", "note": "At mid-gap HSE06 has the charge −1 when bare, and 0 with the passivant.", "HSE06": -1.84, "HISS": -2.03, "r²SCAN": -1.66}, {"member": "H", "note": "At mid-gap HSE06 has the charge −1 when bare, and 0 with the passivant.", "HSE06": -1.31, "HISS": -1.33, "r²SCAN": -1.03}], "agreement": {"margin": 0.05, "all methods": {"on_each_member's_sign": {"agree": 2, "disagree": 0, "too_close_to_tell": 1}, "on_each_pair's_order": {"agree": 3, "disagree": 0}}, "HISS against HSE06": {"on_each_member's_sign": {"agree": 2, "disagree": 0, "too_close_to_tell": 1}, "on_each_pair's_order": {"agree": 3, "disagree": 0}, "mean_difference": 0.05, "mean_absolute_difference_as_percent_of_the_mean_size": 16.5, "mean_absolute_difference_in_changes_between_members_as_percent_of_their_mean_size": 35.9}, "r²SCAN against HSE06": {"on_each_member's_sign": {"agree": 2, "disagree": 0, "too_close_to_tell": 1}, "on_each_pair's_order": {"agree": 3, "disagree": 0}, "mean_difference": 0.27, "mean_absolute_difference_as_percent_of_the_mean_size": 23.4, "mean_absolute_difference_in_changes_between_members_as_percent_of_their_mean_size": 11.1}}}]}